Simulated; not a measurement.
{"formula": "Sc3Mo", "space_group": "Pnma", "property": "relaxed structure and formation energy", "method": {"name": "r²SCAN", "program": "dft", "known_error": "On alloys and other crystals with few anions or none in our tests, it missed measured formation enthalpies by 0.05 eV per atom and volumes by 1.5% on average. Its competing phases and elements may have used any of our builds. Put on one zero, their energies agreed within 0.13 meV per atom in nine of ten, but about one magnetic run in fifty ended in another state."}, "notes": ["A learned potential took the relaxation's first steps, and DFT finished it. No distortion of lower symmetry was looked for, except any that an order of spins or orbitals brings, so the crystal may be unstable against one.", "The hull is built from a list of measured and predicted phases of these elements, in the same method. Most of those were relaxed by a learned potential and then loosely by DFT, which in a few left the potential's cell as it was.", "In our tests the cohesive energies of 22 transition metals missed by 0.4 eV per atom on average, and a compound carries its elements' errors in proportion.", "The states at the Fermi level are averaged over about 0.1 eV.", "A label such as Sc1 counts that element's sites, in the structure's order.", "The formation energy is relative to hcp Sc (ferromagnetic in r²SCAN, unlike the real metal; the moments lower that metal by about 40 meV per Sc atom) and bcc Mo.", "Our list of phases has no other structure of this formula, so none was compared."], "values": {"formation_energy_eV_per_atom": 0.122, "energy_above_hull_meV_per_atom": 122, "cohesive_energy_eV_per_atom": 4.31, "band_gap_eV": 0.0, "states_at_fermi_level_per_eV_per_atom": 0.68, "unenhanced_sommerfeld_coefficient_mJ_per_K2_per_mol_of_atoms": 1.59, "density_g_per_cm3": 4.33, "volume_Å3_per_atom": 22.14, "magnetic_order": "none", "dimensions_of_bonding": 3, "is_polar": false, "nearest_neighbours_Å": {"Sc–Mo": 2.74}, "neighbours": {"Sc1": "3 Mo (1 at 2.74, 1 at 2.82 and 1 at 3.20 Å, the nearest two 136° apart) and 10 Sc at 3.32 to 3.48 Å", "Sc2": "3 Mo (1 at 2.77, 1 at 2.79 and 1 at 2.90 Å) and 9 Sc at 3.11 to 3.48 Å", "Mo": "9 Sc at 2.74 to 3.20 Å"}, "lowest_mixture_of_other_formulas": [{"formula": "Sc", "share_of_atoms": 0.75}, {"formula": "Mo", "share_of_atoms": 0.25}], "energy_above_that_mixture_meV_per_atom": 122}, "structure": {"cell": {"a": 7.523, "b": 8.535, "c": 5.517}, "sites": [["Sc", "4c", 0.0326, 0.25, 0.1062], ["Sc", "8d", 0.1742, 0.066, 0.6125], ["Mo", "4c", 0.373, 0.25, 0.9313]], "relaxed_in": "r²SCAN", "before_relaxation": {"source": "a calculated one from the Alexandria database", "space_group": "Pnma", "cell": {"a": 7.564, "b": 8.53, "c": 5.495}, "sites": [["Sc", "4c", 0.0307, 0.25, 0.1032], ["Sc", "8d", 0.1739, 0.0654, 0.6113], ["Mo", "4c", 0.3721, 0.25, 0.9314]]}}, "notes_on_the_results": {"notes": ["No lower state came from starting with parallel or opposed spins."]}, "run_times": {"relaxation_and_ground_state": ["The learned potential PET-MAD, first guess at the structure, which DFT may not use (16 atoms): 15 s on 4 vCPUs (AMD EPYC).", "r²SCAN single point, 3 runs (16 atoms): from 27 s (90 k-points, light settings) to 56 s (24 k-points, spin-polarised) on 4 vCPUs (Intel Xeon), summing to 2.0 min.", "r²SCAN single point, 9 runs: from 8 s (16 atoms, 90 k-points, spin-polarised, light settings) to 47 s (32 atoms, 48 k-points, spin-polarised, light settings) on 16 vCPUs, summing to 3.8 min.", "r²SCAN relaxation (16 atoms, 120 k-points, 6 steps): 27 s on 16 vCPUs (Intel Xeon).", "r²SCAN single point with band energies (16 atoms, 144 k-points, bands at 142 k-points): 12 s on 16 vCPUs (AMD EPYC).", "Together these used 80 vCPU-minutes."]}}